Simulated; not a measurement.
{"film": "amorphous In–Ga oxide (In:Ga = 1:5)", "defect": "one added H", "method": "Plane-wave PAW DFT in VASP 6.6.1, with the potentials In_d, Ga_d_GW, Zn, O and H, at 450 eV, in a periodic amorphous cell of about 72 metal atoms, made self-consistent at the one k-point (¼, ¼, ¼). Each run begins with a rough one in PBEsol, which in a charged cell gives a BRMIX warning, as it starts from neutral atoms. Every run is a single point at a structure that r²SCAN relaxed in our DFT code, in a cell that a learned potential had quenched. A defect's structure is a minimum from a search about one site. It needn't be the lowest there, nor its charge the stable one. The cell has one defect for about 100 O, and a uniform background cancels any charge. Its O are matched to the perfect film's by the least movement, which also names any vacant site, and a distance from the defect is from the nearest of that site and its H. r²SCAN and LAK are meta-GGAs, and HSE06 is a screened hybrid. A quadrupole coupling, as NMR sees it, is C_Q = eQV_zz/h, where V_zz is the largest principal value in size of the electric field gradient at the nucleus, with the atoms at rest and no spin. η is that tensor's asymmetry, from 0 to 1, and near 1 the sign of C_Q means little. Q is 2.85783 for ²H, −25.58 for ¹⁷O, 772 for ¹¹⁵In, 107 for ⁷¹Ga and 122 for ⁶⁷Zn, in mb (Pyykkö, Mol. Phys. 116, 1328, 2018), the last good to 8%. The cores are frozen, so their polarisation is left out. The atoms described are any H, any hydroxyl's O, the nearest metal to any H on metal and, where electrons are trapped, the nearby metal or pair of metals whose spheres gain most s electrons in r²SCAN. Beside an H, those must also match the metals that hold the electrons in our DFT code. If that leaves no O or no metal, the most changed one is added, which is that within 4 Å whose 1s level the defect moves most, up or down. In, Ga and Zn count as bonded to O within 2.65, 2.35 and 2.5 Å, and to H within 2.45, 2.2 and 2.25, and H to O within 1.3.", "film's_making": "The film is modelled by 8 cubic, periodic and stoichiometric cells of 180 atoms, with no surface and no hydrogen of their own. A learned potential cooled each from a melt, at 10 K/ps from 1,900 to 700 K, at no pressure. r²SCAN relaxed the cells to zero pressure, though a cube keeps a shear stress of about 1 GPa, and aged them: it put a vacancy (neutral, and +2) or a proton at each O, or a hydride beside each metal atom, relaxed, undid that and relaxed again, and kept any form that was over 0.04 eV lower with no O–O or metal–metal bond. A wider search can still find lower ones. A sputtered or ALD film isn't made so, and its structure may differ.", "known_errors": "Against PySCF's r²SCAN with all electrons in 11 small molecules, the gradients at In, Ga and Zn were on average 10 to 12% too small with the usual potentials, and 2 to 4% with semicore ones, which free the next s and p shells. With either they were about 4% too small at O, and 3% too large at H. In four cells of amorphous InGaZnO₄, semicore potentials raised In's by 10%, Ga's by 9% and Zn's by 4%. No value here is corrected for that. In five defects' cells with the usual potentials, a cutoff of 600 eV or four k-points moved an element's in r²SCAN by under 1% on average. No larger cell was tried, and no second code has repeated a film.", "lab_check": "Against seven measured couplings of Zn, Ga and O in crystalline oxides and hydroxides, r²SCAN's median miss was 20%, which misses our bar of 15%, LAK's 20% and HSE06's 18%. r²SCAN's were 20 to 26% too small at three Ga, 43% at the one Zn, and up to 17% too large at three O. With semicore potentials, which we tried afterwards, its median miss was 18%. We found none at In or H, or in a film.", "series": "Quadrupole couplings: added H atoms in amorphous In–Ga oxide (In:Ga = 1:5)", "cell": {"name": "cell 1, site 114", "atoms_with_no_defect": "In12 Ga60 O108", "side_Å": 12.97, "film's_density_g/cm³": 5.5}, "charge": "+1", "hydrogen_is": "a hydroxyl", "atoms_within_4_Å_of_the_defect_or_described_below,_by_their_numbers_in_this_cell,_xyz_in_Å": "H 180: 0.00 0.00 0.00; O 121: -0.40 0.57 0.67; O 131: 0.21 -0.67 -2.16; Ga 19: -0.96 2.26 0.02; Ga 67: 0.10 0.05 2.53; O 132: 1.13 -1.39 1.81; Ga 36: -1.53 -1.08 -1.95; Ga 21: 0.73 1.11 -2.43; O 114: -2.69 -0.57 -0.58; O 149: -0.68 2.07 -1.78; Ga 33: 2.75 -1.00 0.98; O 135: 2.36 1.38 -1.53; O 168: 2.78 -1.31 -0.79; Ga 38: -2.81 -0.83 1.22; O 148: -1.65 -0.68 2.76; O 170: 0.64 1.84 2.72; O 74: 0.26 3.60 0.41; In 10: 1.67 -2.27 -2.45; O 79: 3.29 0.64 1.66; O 99: -2.62 2.58 0.68; O 147: -1.79 -2.90 -1.97; O 86: 0.87 -3.67 -1.14; O 173: -2.50 -2.68 1.53", "nuclei": [{"nucleus": "²H of atom 180", "is": "a hydroxyl's H", "neighbours_(and_how_many_O_each_metal_has)": "nearest O at 0.967 and 2.27 Å; its O has Ga at 1.89 Å (4 O), Ga at 2.00 Å (5 O)", "C_Q_MHz": {"r²SCAN": 0.291, "LAK": 0.291, "HSE06": 0.292}, "η": {"r²SCAN": 0.07, "LAK": 0.07, "HSE06": 0.07}}, {"nucleus": "¹⁷O of atom 121", "is": "a hydroxyl's O", "neighbours_(and_how_many_O_each_metal_has)": "Ga at 1.89 Å (4 O), Ga at 2.00 Å (5 O); H at 0.967 Å", "from_the_defect_Å": 0.97, "in_the_perfect_film": "Ga at 1.85 Å (4 O), Ga at 1.93 Å (5 O), Ga at 1.96 Å (5 O)", "moved_from_there_Å": 0.65, "in_the_perfect_film_in_r²SCAN": {"C_Q_MHz": 4.92, "η": 0.68}, "C_Q_MHz": {"r²SCAN": 7.3, "LAK": -7.38, "HSE06": 7.42}, "η": {"r²SCAN": 0.96, "LAK": 0.94, "HSE06": 0.94}}, {"nucleus": "⁷¹Ga of atom 38", "is": "the most changed metal within 4 Å", "neighbours": "O at 1.83, 1.83, 1.90 and 1.93 Å; nearest metal Ga at 2.82 Å", "from_the_defect_Å": 3.17, "in_the_perfect_film": "O at 1.89, 1.90, 1.96, 1.97 and 2.05 Å; nearest metal Ga at 2.89 Å", "moved_from_there_Å": 0.31, "in_the_perfect_film_in_r²SCAN": {"C_Q_MHz": 15.4, "η": 0.23}, "C_Q_MHz": {"r²SCAN": 22.7, "LAK": 22.9, "HSE06": 23.7}, "η": {"r²SCAN": 0.35, "LAK": 0.35, "HSE06": 0.36}}], "other_atoms_within_4_Å": {"columns": "the atom (and its neighbours), its distance from the defect in Å, C_Q in MHz in the perfect film in r²SCAN, the same here in r²SCAN, LAK and HSE06, and η here in r²SCAN", "rows": ["O 131 (InGa2) 2.27 5.44 4.78 4.36 5.04 0.50", "Ga 19 (4 O) 2.46 17.8 -16.7 -16.7 -17.3 0.86", "Ga 67 (5 O) 2.54 13.7 10.7 10.5 11.0 0.74", "O 132 (Ga3) 2.55 5.51 4.99 4.61 5.22 0.27", "Ga 36 (4 O) 2.70 -22.8 -16.7 -16.8 -17.5 0.34", "Ga 21 (4 O) 2.77 -13.6 -14.4 -14.3 -14.9 0.33", "O 114 (Ga3) 2.81 5.36 5.92 5.62 6.06 0.80", "O 149 (Ga3) 2.81 5.76 5.82 5.48 6.00 0.52", "Ga 33 (4 O) 3.08 -16.0 -15.7 -15.7 -16.5 0.62", "O 135 (Ga3) 3.14 3.32 3.46 3.23 3.59 0.40", "O 168 (InGa2) 3.17 5.59 5.55 5.16 5.77 0.69", "O 148 (Ga3) 3.29 3.70 5.44 5.15 5.56 0.18", "O 170 (Ga3) 3.35 4.49 4.52 4.24 4.70 0.65", "O 74 (Ga3) 3.63 5.99 5.91 5.50 6.14 0.45", "In 10 (5 O) 3.74 -302 -323 -320 -341 0.86", "O 79 (Ga3) 3.74 6.15 5.85 5.58 5.99 0.45", "O 99 (InGa2) 3.74 4.59 -4.70 -4.41 -4.89 0.74", "O 147 (InGa2) 3.93 5.60 5.66 5.21 5.90 0.20", "O 86 (In3) 3.94 5.73 5.69 5.28 5.92 0.42", "O 173 (Ga3) 3.97 5.42 5.38 4.91 5.62 0.11"]}, "run_times": ["r²SCAN ground state, with core levels and field gradients, in VASP, 2 runs (180 to 181 atoms): 590 to 686 s each on 16 vCPUs (AMD EPYC, Intel Xeon).", "LAK ground state, with core levels and field gradients, in VASP (181 atoms): 731 s on 16 vCPUs (Intel Xeon).", "HSE06 ground state, with core levels and field gradients, in VASP (181 atoms): 2,902 s on 16 vCPUs (Intel Xeon)."]}